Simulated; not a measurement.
{"formula": "Cs3CeAc2Te6", "space_group": "C2/m", "property": "effective masses", "method": {"name": "r²SCAN+rVV10 without spin–orbit coupling or phonons, as the bare bands' conductivity masses, averaged over each edge's carriers at 300 K", "program": "The DFT code and BoltzTraP2 26.3.1"}, "notes": ["A carrier's mass is the harmonic mean over directions.", "The distance to the next band is the least at one k-point, among the states within 0.1 eV of the edge.", "A density-of-states mass is that of one band with both spins which would hold as many carriers.", "Spin–orbit coupling on its heavy atoms can change the masses markedly.", "The moments are held in their order, which a real crystal may have lost at 300 K. Another order, even of nearly the same energy, can halve or double a heavy mass.", "Values are capped at 50 mₑ. A heavier mass is only rough, and the interpolation's noise can make it far too light.", "Coordinates of k are in the reciprocal axes of the conventional cell.", "The remaining notes are on the crystal's structure and ground state.", "r²SCAN leaves the 4f electron of trivalent Ce at the Fermi level, which can make an insulator a metal. A partly filled 4f shell has several states in r²SCAN, and a calculation can end in one that is up to 0.1 eV per atom above the lowest.", "r²SCAN+rVV10 can choose the wrong magnetic order, or give one to a crystal that really has none."], "caution": "Some of these results are doubtful; see the notes after them.", "structure": {"cell": {"a": 8.329, "b": 14.426, "c": 9.297, "beta": 107.39}, "sites": [["Cs", "2a", 0, 0, 0], ["Cs", "4g", 0, 0.3307, 0], ["Ce", "2d", 0, 0.5, 0.5], ["Ac", "4h", 0, 0.1664, 0.5], ["Te", "4i", 0.244, 0, 0.7029], ["Te", "8j", 0.2291, 0.338, 0.7017]], "relaxed_in": "r²SCAN+rVV10", "starting_structure": "a calculated one from the Alexandria database"}, "values": {"electron_mass_mₑ": 32, "electron_masses_by_direction_mₑ": {"along a": 22, "along b": 22, "normal to the ab plane": "over 50"}, "electron_density_of_states_mass_mₑ": 15, "effective_density_of_conduction_states_at_300_K_per_cm3": 1.5e+21, "conduction_bottom_at": "zone-boundary point k = (0, 1, 0.5)", "distance_to_the_next_conduction_band_of_its_spin_eV": 0.0, "distance_to_the_conduction_bottom_of_the_other_spin_eV": 0.2, "hole_mass_mₑ": "over 50", "hole_masses_by_direction_mₑ": {"at 6° from a": "over 50", "along b": "over 50", "at 6° from the normal to the ab plane": "over 50"}, "hole_density_of_states_mass_mₑ": 17, "effective_density_of_valence_states_at_300_K_per_cm3": 1.8e+21, "valence_top_at": "zone-boundary point k = (0, 1, 0)", "distance_to_the_next_valence_band_of_its_spin_eV": 0.83, "distance_to_the_valence_top_of_the_other_spin_eV": 0.8}, "ground_state": {"method": "r²SCAN+rVV10", "program": "dft", "energy_above_hull_meV_per_atom": 3, "magnetic_order": "ferromagnetic", "kind_of_order_is_decided_in_this_method": false}, "notes_on_the_results": {"notes": ["Electrons, whose edge lies at the zone-boundary point k = (0, 1, 0.5): 22.3 mₑ along a, 22.5 along b and 210 normal to the ab plane, with a harmonic mean of 31.9. Their density-of-states mass, that of one band with both spins which would hold as many carriers as all their valleys do, is 15.3 mₑ. At the edge's own wavevector, the next band of its spin lies 0.04 eV higher. Among the states within 0.1 eV of the edge, that vertical distance falls to zero. The other spin's edge lies about 0.20 eV higher.", "The valence band comes within 0.02 eV of its top at the zone-boundary point k = (0, 1, 0.5) too.", "Holes, whose edge lies at the zone-boundary point k = (0, 1, 0): 7700 mₑ at 6° from a, 8300 along b and 18000 at 6° from the normal to the ab plane, with a harmonic mean of 9800. Their band comes within 0.02 eV of that edge at the zone-boundary point k = (0, 1, 0.5), where the gap counts as direct. Their density-of-states mass, that of one band with both spins which would hold as many carriers as all their valleys do, is 17.1 mₑ. At the edge's own wavevector, the next band of its spin lies 1.07 eV lower. Among the states within 0.1 eV of the edge, that vertical distance falls to about 0.83 eV. The other spin's edge lies about 0.80 eV lower.", "HSE06 puts the conduction bottom at zone-boundary point k = (0, 1, 0), so the electrons' masses may differ from these.", "HSE06 puts the valence top at Γ, so the holes' masses may differ from these.", "The gap of these bands, 1.09 eV, is well under HSE06's, 2.39, so their edges may be other states than the real ones, or have other shapes.", "The conduction band may be cerium's 4f, which r²SCAN misplaces.", "The remaining notes are on the crystal's structure and ground state.", "The magnetic order is undecided, since the lowest states are too close to rank with confidence. The spins lie 8.3 Å or more apart and hardly couple, so they would be paramagnetic at all but the lowest temperatures.", "Beside the open 4f shell of trivalent Ce, the gap in r²SCAN+rVV10 usually opens at the 4f levels, and one of this size was typically a third of HSE06's in our tests."], "on_the_method": {"known_error": "We have no test on magnets or on bands as narrow as its electrons' and holes', whose masses depend strongly on the functional, and whose real carriers often hop as small polarons."}}, "run_times": {"this_property": ["r²SCAN+rVV10 single point with band energies, 5 runs (12 atoms, 96 k-points, spin-polarised): from 2.4 min (bands at 33 k-points) to 4.6 min (bands at 255 k-points) on 16 vCPUs (Intel Xeon), summing to 18 min.", "BoltzTraP2, band interpolation and Boltzmann transport (12 atoms, 6 bands, 406 irreducible k-points): 4 s on 4 vCPUs (AMD EPYC).", "Together these used 4.9 vCPU-hours."]}}